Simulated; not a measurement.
{"formula": "Lu2Ti2O7", "space_group": "P2_1", "property": "relaxed structure and formation energy", "method": {"name": "r²SCAN", "program": "dft", "known_error": "On oxides and halides in our tests, it missed measured formation enthalpies by 0.07 eV per atom and volumes by 1% on average. Its competing phases and elements may have used any of our builds. Put on one zero, their energies agreed within 0.13 meV per atom in nine of ten, but about one magnetic run in fifty ended in another state."}, "notes": ["A learned potential took the relaxation's first steps, and DFT finished it. No distortion of lower symmetry was looked for, except any that an order of spins or orbitals brings, so the crystal may be unstable against one.", "The hull is built from a list of measured and predicted phases of these elements, in the same method. Most of those were relaxed by a learned potential and then loosely by DFT, which in a few left the potential's cell as it was.", "In our tests the cohesive energies of 22 transition metals missed by 0.4 eV per atom on average, and a compound carries its elements' errors in proportion.", "A label such as Lu1 counts that element's sites, in the structure's order.", "The formation energy is relative to hcp Lu (ferromagnetic in r²SCAN, unlike the real metal; the moments lower that metal by about 25 meV per Lu atom), ω-Ti (lower in r²SCAN than its usual form) and O₂ molecules.", "In a wide-gap oxide of Ti, V, Nb, Ta, Mo or W, the gap in r²SCAN is typically 0 to 15% below the measured edge of absorption, by our tests."], "caution": "Some of these results are doubtful; see the notes after them.", "values": {"formation_energy_eV_per_atom": -3.617, "energy_above_hull_meV_per_atom": 0, "cohesive_energy_eV_per_atom": 7.06, "band_gap_eV": 3.45, "gap_is_direct": true, "least_direct_gap_eV": 3.45, "density_g_per_cm3": 7.43, "volume_Å3_per_atom": 11.32, "magnetic_order": "none", "dimensions_of_bonding": 3, "is_polar": true, "nearest_neighbours_Å": {"Ti–O": 1.77, "Lu–O": 2.17}, "neighbours": {"Lu1": "7 O at 2.17 to 2.39 Å", "Lu2": "8 O at 2.20 to 2.67 Å [1 more O at 3.13 Å]", "Lu3": "8 O at 2.17 to 2.44 Å [1 more O at 3.19 Å]", "Lu4": "8 O at 2.29 to 2.58 Å [2 more O at 3.36 to 3.45 Å]", "Ti1 and Ti4": "6 O (5 at 1.81 to 2.02 and 1 at 2.28 to 2.37 Å) [TiO₆ octahedron, uneven bonds, angles 78 to 107°]", "Ti2 and Ti3": "6 O at 1.77 to 2.21 Å [TiO₆ octahedron, uneven bonds, angles 79 to 104°]", "O1, O8, O9 and O12": "2 Ti at 1.91 to 2.09 Å and 2 Lu at 2.17 to 2.44 Å", "O2 and O13": "2 Ti (1 at 1.97 and 1 at 2.28 to 2.37 Å) and 3 Lu at 2.25 to 2.67 Å", "O3, O5 and O11": "1 Ti at 1.86 to 1.91 Å and 3 Lu at 2.25 to 2.43 Å", "O4 and O14": "2 Ti (1 at 1.81 and 1 at 2.14 to 2.21 Å) and 2 Lu at 2.37 to 2.58 Å", "O6 and O7": "2 Ti at 1.89 to 1.91 Å (140 to 150° apart) and 1 Lu at 2.23 to 2.24 Å", "O10": "1 Ti at 1.77 Å and 2 Lu at 2.17 and 2.29 Å"}, "shortest_distances_of_other_pairs_Å": {"Lu–Ti": 3.08, "Lu–Lu": 3.56, "Ti–Ti": 3.56}, "lowest_mixture_of_other_formulas": [{"formula": "Lu2Ti4O11", "space_group": "C2/c", "share_of_atoms": 0.515, "formation_energy_eV_per_atom": -3.509, "structure_is_by_analogy": true}, {"formula": "Lu2TiO5", "space_group": "Pnma", "share_of_atoms": 0.485, "formation_energy_eV_per_atom": -3.697, "structure_is_from": "the Materials Project"}], "energy_above_that_mixture_meV_per_atom": -16}, "measured": ["Measured on Lu2Ti2O7 (Fd-3m): density 7290 kg/m³.", "Measured on Lu2Ti2O7 (Fd-3m): density 7290 kg/m³, or 7.29 g/cm³."], "structure": {"cell": {"a": 7.392, "b": 5.227, "c": 13.035, "beta": 98.32}, "sites": [["Lu", "2a", 0.14, 0, 0.0604], ["Lu", "2a", 0.2359, 0.582, 0.4285], ["Lu", "2a", 0.2862, 0.1123, 0.636], ["Lu", "2a", 0.3568, 0.5786, 0.8876], ["Ti", "2a", 0.0293, 0.5888, 0.6227], ["Ti", "2a", 0.0708, 0.0749, 0.821], ["Ti", "2a", 0.4087, 0.5637, 0.1715], ["Ti", "2a", 0.4681, 0.0887, 0.3721], ["O", "2a", 0.0032, 0.9277, 0.6781], ["O", "2a", 0.0645, 0.3115, 0.5257], ["O", "2a", 0.0718, 0.7919, 0.9088], ["O", "2a", 0.1311, 0.4041, 0.7338], ["O", "2a", 0.1455, 0.2918, 0.932], ["O", "2a", 0.171, 0.6936, 0.1805], ["O", "2a", 0.221, 0.9949, 0.3815], ["O", "2a", 0.2725, 0.7125, 0.5907], ["O", "2a", 0.3263, 0.9697, 0.8038], ["O", "2a", 0.3618, 0.2553, 0.1189], ["O", "2a", 0.4153, 0.7675, 0.0505], ["O", "2a", 0.4177, 0.4299, 0.3234], ["O", "2a", 0.4501, 0.3154, 0.5282], ["O", "2a", 0.4834, 0.4018, 0.7377]], "relaxed_in": "r²SCAN", "before_relaxation": {"source": "a guess, made by putting other elements into another crystal's structure, and relaxing or resizing it with learned potentials", "space_group": "P2_1", "cell": {"a": 7.389, "b": 5.228, "c": 13.015, "beta": 98.28}, "sites": [["Lu", "2a", 0.1398, 0, 0.0616], ["Lu", "2a", 0.2352, 0.5803, 0.4277], ["Lu", "2a", 0.2858, 0.1115, 0.6356], ["Lu", "2a", 0.3575, 0.5762, 0.8886], ["Ti", "2a", 0.0296, 0.5887, 0.6229], ["Ti", "2a", 0.0709, 0.0734, 0.8217], ["Ti", "2a", 0.4092, 0.5624, 0.172], ["Ti", "2a", 0.4687, 0.0886, 0.3728], ["O", "2a", 0.0039, 0.9272, 0.678], ["O", "2a", 0.0645, 0.3114, 0.5257], ["O", "2a", 0.0723, 0.7912, 0.9092], ["O", "2a", 0.1308, 0.4048, 0.7341], ["O", "2a", 0.1454, 0.2906, 0.9323], ["O", "2a", 0.1712, 0.6926, 0.181], ["O", "2a", 0.2214, 0.995, 0.3818], ["O", "2a", 0.2721, 0.7121, 0.5893], ["O", "2a", 0.326, 0.9685, 0.8035], ["O", "2a", 0.3624, 0.2542, 0.1192], ["O", "2a", 0.4155, 0.7661, 0.0505], ["O", "2a", 0.4189, 0.4299, 0.3236], ["O", "2a", 0.4497, 0.3146, 0.5276], ["O", "2a", 0.4831, 0.402, 0.7374]]}}, "notes_on_the_results": {"notes": ["Through its 7 to 8 O, each Lu shares faces with 0 to 2 Ti, edges with 3 to 5 Lu and 3 to 4 Ti, and corners with 1 to 5 Lu and 2 to 3 Ti. Through their 6 O, Ti1 and Ti4 each share a face with 1 Lu, edges with 4 Lu, and corners with 2 Lu and 6 Ti (Ti–O–Ti 127 to 151°). Through its 6 O, Ti2 shares a face with 1 Lu, edges with 4 Lu, and corners with 2 Lu and 4 Ti (Ti–O–Ti 132 to 146°). Through its 6 O, Ti3 shares a face with 1 Lu, edges with 3 Lu, and corners with 3 Lu and 4 Ti (Ti–O–Ti 127 to 146°).", "Another structure of this formula, one from the Materials Project in space group Fd-3m, lies 19 meV per atom above the crystal.", "Not all of this formula's structures in our list were calculated, and another may lie nearer to the crystal in energy than the one that is 19 meV per atom higher.", "The relaxed crystal is itself among the listed phases, one built by analogy with a form of Tb₂Ti₂O₇.", "No moments survive from a start with parallel spins.", "The band gap is direct, at Γ."]}, "run_times": {"relaxation_and_ground_state": ["The learned potential PET-MAD, first guess at the structure, which DFT may not use (44 atoms): 18 s on 4 vCPUs (AMD EPYC).", "r²SCAN single point, 2 runs (44 atoms): 27 s (18 k-points, spin-polarised) and 35 s (80 k-points) on 16 vCPUs (AMD EPYC).", "r²SCAN relaxation (44 atoms, 18 k-points, 6 steps): 24 s on 16 vCPUs (AMD EPYC).", "r²SCAN single point with band energies, 2 runs (44 atoms, 18 k-points): 19 s (bands at 12 k-points) and 43 s (bands at 55 k-points) on 16 vCPUs (AMD EPYC).", "Together these used 41 vCPU-minutes."]}}